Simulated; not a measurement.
{"subject": "A step of wet etching: the Sn–N bond of Sn(OH)₃–NHSn(OH)₃, attacked in water by HF with H₃O⁺, with 3 further water molecules", "context": "The cluster is a free molecule that stands for one site of the oxidised surface of a nitride of Sn, with no lattice to hold it. A metal starts with at most four neighbours here, fewer than it has in many solids, and so may react far more easily than its film. Its levels include its uptake of water, which is taken to be fast, so they aren't like for like with a nonmetal's. It can take up only the case's own few waters, which it shares with any second metal, so it may still have too few. The etchant is met in acidified HF. Clusters and etchants are crossed systematically, so this needn't be a workable etch, and one step's rate isn't a film's etch rate.", "cluster_smiles": "[OH][Sn]([OH])([OH])[NH:2][Sn:1]([OH])([OH])[OH]", "etchant_smiles": "[FH:3].[OH3+]", "numbered_atoms": "1 is the centre, 2 leaves it, and 3 or an atom like it attacks. Protons on N, O, S and halogens are free to move, so the names are of the starting forms.", "total_charge": 1, "method": {"search": "A learned potential (OrbMol-v2), with a correction for the solvent that we fitted to DFT, searched at random for the complexes, intermediates and saddles, with protons passing directly or by way of the other molecules. It kept only paths on which the named etchant breaks the named bond, though a water may bind the centre too, and which leave the cluster's other bonds whole. So an attack by another of the molecules, on another bond or on a capping group may be faster. It also left out structures with a further bridge to a metal, which can be much lower. Most of that search ran on a quicker network that we taught to copy the potential, which then refined the lowest. A second search tried more of the waters on each metal, and other ways of sharing them and their protons, at the minima and saddles of the likelier paths, and a third did so again at those that then seemed to decide the barrier. DFT converged those that seemed clearly lower, and ωB97M-V chose among them. B3LYP-D4 binds each of a metal's ligands about 10 kJ/mol more weakly than ωB97M-V. That, and its liking for H₃O⁺, were then allowed for in choosing those forms, the paths and the side wells. All structures are closed shells, so no path by way of radicals, or of the solid's own electrons and holes, was searched.", "structures_and_vibrations": "B3LYP-D4 in PySCF, in a C-PCM continuum of water with SMD's radii (but at least 2 Å for metals), then converged the lowest candidates, followed each saddle downhill to both its ends by relaxations in short steps, and gave the vibrations, by differences of its forces. Its basis is def2-SVP on H to F, and def2-TZVP on heavier atoms without the main groups' f functions, with diffuse functions on N, chalcogens and halogens. Every structure, vibration and energy here is from DFT or beyond. ", "energies": "Final energies are single points by PySCF, in the def2-TZVPD basis with density fitting, in SMD's continuum of water at 25 °C, with SMD18's radii for Br and I and at least 2 Å for each metal. Elements past Kr have def2's scalar-relativistic core potentials, and there is no other relativity, no spin–orbit coupling and no counterpoise correction. The second continuum is C-PCM, with 1.2 times the van der Waals radii (1.32 Å for H, and at least 2.4 Å for metals) and no surface tensions. The values in a vacuum are on the same structures. There most ions with two or more negative charges don't bind their last electrons, which only the basis holds in. CCSD(T) is a composite estimate of its basis limit in a vacuum, with ωB97M-V's solvation energy added: Hartree–Fock in quadruple zeta, MP2's correlation extrapolated from triple and quadruple zeta (both by PySCF), and Psi4's DLPNO-CCSD(T) less its local MP2 in triple zeta, with its normal cut-offs, but for a tight one on pairs and looser ones on triples. The bases are jun-cc-pV(n+d)Z for H, B to F and Al to Cl, cc-pwCVnZ for the d block, and aug-cc-pwCVnZ less its highest diffuse shell for the heavier p block, with core potentials from Cu on. The d block's outer cores and the heavier p block's d shells are correlated, and other cores are frozen. On 14 small reactions of ours, the local approximation was 0.014 eV (0.6% of their mean size) from canonical CCSD(T) on average, and at most 0.04 eV (3%), and bound every complex a little too weakly.", "charges_and_bond_orders": "Charges, Wiberg's bond orders (both in intrinsic atomic orbitals) and frontier levels are ωB97M-V's in SMD. Atoms are numbered by their lines in that point's own structure, and angles are in degrees.", "free_energies": "A free energy adds to each method's energy the zero-point and thermal terms of a rigid rotor and harmonic oscillator, with Grimme's free-rotor entropy for soft modes, at 1 mol/L. Each state is the lowest arrangement that was found for it, with no symmetry number or entropy of conformers, so values are for one bond. Changes of conformer and of hydrogen bonds, the moves of protons away from an intermediate's centre or within the reactants' and products' complexes, and a metal's uptake of water are all taken to be fast.", "barriers_and_rates": "The barrier is the largest rise in free energy along the path, from the separate reactants, their complex, or any intermediate that is reached before that rise's top. B3LYP-D4, with estimated thermal terms, judges which minima off the path are so reached. But where such a minimum seemed deep enough to raise the barrier, and its way in lay within about 30 kJ/mol of that top, ωB97M-V at 25 °C settles it for all methods. Every method's barrier is along the path that is lowest by ωB97M-V, which needn't be its own lowest. Rates are Eyring's, with no tunnelling or recrossing. The continuum is that of pure water at 25 °C at every temperature, which is a rough stand-in for a hot or concentrated bath, and its own entropy is counted in the energy. Bringing molecules together costs a gas's entropy here, so a barrier from the separate reactants probably grows too fast with temperature, by roughly 15 kJ/mol in 100 K, and these rates give no reliable activation energy."}, "known_errors": "These calculations missed their check against measurements, in every method. On 31 measured rates of molecules in water, ωB97M-V's barriers are 13 kJ/mol (17%) off on average, which is over a hundredfold in rate. It orders 49 of 53 clearly different pairs of molecules' rates rightly, but its differences are about as far off as the measured ones are large. Against 19 etch rates of Si, Ge and their compounds, each taken as one site's barrier, it's 27 kJ/mol (30%) off, and orders only 16 of 21 clear pairs rightly, so it doesn't predict selectivities. Its 22 activation energies are 30 kJ/mol (51%) too low on average. No molecule tested an oxidation, fluoride's attack on Si, or any bond of Si or Ge but Si–O, and nothing tested HfO₂, ZrO₂, a low-k film or any III–V compound but AlN. For metals, ωB97M-V's barriers are 15 kJ/mol (29%) too low on average for eight exchanges on dissolved Al and Ga. Against nine etch rates of metals' oxides they are 44 (54%) too low, and order only 8 of 14 clear pairs rightly. In our own tests, three new searches in place of the one, with an earlier and less thorough way of following them up, moved 102 barriers by 4 kJ/mol (6%) on average, 13 of them by over 10, and by at most 26. Converging and vibrating the structures again in a triple-zeta basis on every atom moved 21 smaller cases' barriers by 1.2 kJ/mol (1.4%) on average, and by at most 4. The forces leave out the grid's response. Adding it, on a finer grid, moved 34 structures' free energies by 0.3 kJ/mol on average (0.4% of a typical barrier), and by at most 3.", "separate_reactants": {"about": "The zero of every level is the cluster alone at 1 mol/L, and the etchant together with its waters at 1 mol/L, each in the continuum. That leaves out the coming together of HF and H₃O⁺ from a dilute bath, whose free energy is +21 kJ/mol by ωB97M-V at 1 mol/L, from three waters round each. Its metal has taken up no more water there, so the other levels include any that it then binds.", "cluster": {"centre": "Sn6", "centre's_charge": 1.98, "centre's_neighbours": [{"atoms": "Sn6–N5", "group": "NH(Sn), which leaves", "length_ang": 2.005, "bond_order": 0.8, "charge": -1.17, "hydrogen_bonds_accepted": 0}, {"atoms": "Sn6–O7", "group": "OH", "length_ang": 1.989, "bond_order": 0.69, "charge": -0.92, "hydrogen_bonds_accepted": 0, "angle_from_the_leaving_atom": 116}, {"atoms": "Sn6–O8", "group": "OH", "length_ang": 2.0, "bond_order": 0.65, "charge": -0.9, "hydrogen_bonds_accepted": 1, "angle_from_the_leaving_atom": 101}, {"atoms": "Sn6–O9", "group": "OH", "length_ang": 1.986, "bond_order": 0.69, "charge": -0.93, "hydrogen_bonds_accepted": 0, "angle_from_the_leaving_atom": 115}], "highest_filled_eV": -10.188, "lowest_empty_eV": -0.367, "imaginary_modes_counted_as_real_per_cm": ["10i"]}, "etchant_with_its_waters": {"molecules": "HF + H₃O⁺ + 3 H₂O", "highest_filled_eV": -12.274, "imaginary_modes_counted_as_real_per_cm": ["30i"]}}, "mechanism": "binding first: the metal takes a new group, beside its waters or in place of one, and the bond breaks afterwards", "lowest_path_found": [{"point": "the reactants' complex", "molecules": "Sn₂H₁₇NO₁₀²⁺ + F⁻", "free_energy_at_25_C_kJ_per_mol": {"ωB97M-V": -137.7, "PBE0-D3(BJ)": -118.0, "r²SCAN-D4": -149.8, "LC-ωPBE-D3(BJ)": -133.6, "ωB97M-V in C-PCM": -144.0}, "energy_without_thermal_terms_by_ωB97M-V_kJ_per_mol": -231.4, "centre": "Sn6", "centre's_charge": 1.96, "centre's_neighbours": [{"atoms": "Sn6–N5", "group": "NH₂(Sn), which leaves", "length_ang": 2.175, "bond_order": 0.48, "charge": -0.94, "hydrogen_bonds_accepted": 0}, {"atoms": "Sn6–O7", "group": "OH", "length_ang": 2.049, "bond_order": 0.55, "charge": -0.89, "hydrogen_bonds_accepted": 1, "angle_from_the_leaving_atom": 87}, {"atoms": "Sn6–O8", "group": "OH", "length_ang": 2.008, "bond_order": 0.64, "charge": -0.94, "hydrogen_bonds_accepted": 0, "angle_from_the_leaving_atom": 95}, {"atoms": "Sn6–O9", "group": "OH₂", "length_ang": 2.252, "bond_order": 0.3, "charge": -0.69, "hydrogen_bonds_accepted": 0, "angle_from_the_leaving_atom": 177}, {"atoms": "Sn6–O11", "group": "OH₂", "length_ang": 2.187, "bond_order": 0.36, "charge": -0.74, "hydrogen_bonds_accepted": 0, "angle_from_the_leaving_atom": 88}, {"atoms": "Sn6–O12", "group": "OH", "length_ang": 2.043, "bond_order": 0.54, "charge": -0.86, "hydrogen_bonds_accepted": 1, "angle_from_the_leaving_atom": 99}]}, {"point": "saddle 1", "what": "Between the two ends of its descents, Sn6–F10 forms.", "unstable_mode_per_cm": "101i", "that_mode_mostly_changes": ["Sn6–F10"], "free_energy_at_25_C_kJ_per_mol": {"ωB97M-V": -97.6, "PBE0-D3(BJ)": -78.4, "r²SCAN-D4": -106.9, "LC-ωPBE-D3(BJ)": -89.8, "ωB97M-V in C-PCM": -101.3}, "energy_without_thermal_terms_by_ωB97M-V_kJ_per_mol": -198.8, "centre": "Sn6", "centre's_charge": 1.97, "centre's_neighbours": [{"atoms": "Sn6–N5", "group": "NH₂(Sn), which leaves", "length_ang": 2.109, "bond_order": 0.59, "charge": -0.94, "hydrogen_bonds_accepted": 0}, {"atoms": "Sn6–O7", "group": "OH", "length_ang": 1.982, "bond_order": 0.7, "charge": -0.92, "hydrogen_bonds_accepted": 0, "angle_from_the_leaving_atom": 112}, {"atoms": "Sn6–O9", "group": "OH", "length_ang": 1.975, "bond_order": 0.72, "charge": -0.91, "hydrogen_bonds_accepted": 0, "angle_from_the_leaving_atom": 133}, {"atoms": "Sn6–F10", "group": "F", "length_ang": 2.726, "bond_order": 0.1, "charge": -0.68, "hydrogen_bonds_accepted": 2, "angle_from_the_leaving_atom": 73}, {"atoms": "Sn6–O11", "group": "OH₂", "length_ang": 2.215, "bond_order": 0.33, "charge": -0.7, "hydrogen_bonds_accepted": 0, "angle_from_the_leaving_atom": 88}, {"atoms": "Sn6–O12", "group": "OH₂", "length_ang": 2.164, "bond_order": 0.39, "charge": -0.74, "hydrogen_bonds_accepted": 0, "angle_from_the_leaving_atom": 89}]}, {"point": "intermediate 1", "what": "an intermediate with the bond whole, and a new group other than water on the metal", "molecules": "Sn₂H₁₅NO₉F⁺ + H₂O", "free_energy_at_25_C_kJ_per_mol": {"ωB97M-V": -167.8, "PBE0-D3(BJ)": -145.7, "r²SCAN-D4": -177.1, "LC-ωPBE-D3(BJ)": -161.8, "ωB97M-V in C-PCM": -178.4}, "energy_without_thermal_terms_by_ωB97M-V_kJ_per_mol": -266.6, "centre": "Sn6", "centre's_charge": 1.99, "centre's_neighbours": [{"atoms": "Sn6–N5", "group": "NH₂(Sn), which leaves", "length_ang": 2.172, "bond_order": 0.5, "charge": -0.94, "hydrogen_bonds_accepted": 0}, {"atoms": "Sn6–O7", "group": "OH", "length_ang": 2.008, "bond_order": 0.65, "charge": -0.94, "hydrogen_bonds_accepted": 0, "angle_from_the_leaving_atom": 173}, {"atoms": "Sn6–O8", "group": "OH₂", "length_ang": 2.173, "bond_order": 0.36, "charge": -0.74, "hydrogen_bonds_accepted": 0, "angle_from_the_leaving_atom": 95}, {"atoms": "Sn6–O9", "group": "OH", "length_ang": 2.046, "bond_order": 0.54, "charge": -0.89, "hydrogen_bonds_accepted": 1, "angle_from_the_leaving_atom": 85}, {"atoms": "Sn6–F10", "group": "F", "length_ang": 2.012, "bond_order": 0.47, "charge": -0.68, "hydrogen_bonds_accepted": 0, "angle_from_the_leaving_atom": 87}, {"atoms": "Sn6–O12", "group": "OH₂", "length_ang": 2.201, "bond_order": 0.34, "charge": -0.73, "hydrogen_bonds_accepted": 0, "angle_from_the_leaving_atom": 84}]}, {"point": "saddle 2", "what": "Between the two ends of its descents, Sn6–N5 breaks and H30 moves from O14 to O3.", "unstable_mode_per_cm": "170i", "that_mode_mostly_changes": ["N5–Sn6"], "free_energy_at_25_C_kJ_per_mol": {"ωB97M-V": -87.3, "PBE0-D3(BJ)": -67.6, "r²SCAN-D4": -98.0, "LC-ωPBE-D3(BJ)": -78.0, "ωB97M-V in C-PCM": -96.1}, "energy_without_thermal_terms_by_ωB97M-V_kJ_per_mol": -182.4, "centre": "Sn6", "centre's_charge": 2.0, "centre's_neighbours": [{"atoms": "Sn6–N5", "group": "NH₂(Sn), which leaves", "length_ang": 3.187, "bond_order": 0.06, "charge": -0.97, "hydrogen_bonds_accepted": 1}, {"atoms": "Sn6–O7", "group": "OH", "length_ang": 1.997, "bond_order": 0.67, "charge": -0.94, "hydrogen_bonds_accepted": 0, "angle_from_the_leaving_atom": 172}, {"atoms": "Sn6–O8", "group": "OH", "length_ang": 2.013, "bond_order": 0.62, "charge": -0.9, "hydrogen_bonds_accepted": 1, "angle_from_the_leaving_atom": 63}, {"atoms": "Sn6–F10", "group": "F", "length_ang": 2.03, "bond_order": 0.45, "charge": -0.69, "hydrogen_bonds_accepted": 0, "angle_from_the_leaving_atom": 81}, {"atoms": "Sn6–O12", "group": "OH", "length_ang": 2.038, "bond_order": 0.56, "charge": -0.87, "hydrogen_bonds_accepted": 1, "angle_from_the_leaving_atom": 72}, {"atoms": "Sn6–O14", "group": "OH", "length_ang": 2.071, "bond_order": 0.49, "charge": -0.86, "hydrogen_bonds_accepted": 1, "angle_from_the_leaving_atom": 94}], "other_changing_bonds": [{"atoms": "O3–H30", "length_ang": 1.073, "bond_order": 0.57}, {"atoms": "O14–H30", "length_ang": 1.394, "bond_order": 0.27}]}, {"point": "the products' complex", "molecules": "SnH₁₀NO₅⁺ + SnH₇O₅F", "free_energy_at_25_C_kJ_per_mol": {"ωB97M-V": -199.0, "PBE0-D3(BJ)": -174.5, "r²SCAN-D4": -211.7, "LC-ωPBE-D3(BJ)": -194.5, "ωB97M-V in C-PCM": -219.4}, "energy_without_thermal_terms_by_ωB97M-V_kJ_per_mol": -286.5, "centre": "Sn6", "centre's_charge": 2.02, "centre's_neighbours": [{"atoms": "Sn6–N5", "group": "NH₃(Sn), which leaves", "length_ang": 6.363, "bond_order": 0, "charge": -0.79, "hydrogen_bonds_accepted": 0}, {"atoms": "Sn6–O7", "group": "OH₂", "length_ang": 2.248, "bond_order": 0.29, "charge": -0.7, "hydrogen_bonds_accepted": 0}, {"atoms": "Sn6–O8", "group": "OH", "length_ang": 2.031, "bond_order": 0.55, "charge": -0.87, "hydrogen_bonds_accepted": 1}, {"atoms": "Sn6–F10", "group": "F", "length_ang": 2.014, "bond_order": 0.47, "charge": -0.68, "hydrogen_bonds_accepted": 0}, {"atoms": "Sn6–O11", "group": "OH", "length_ang": 2.046, "bond_order": 0.53, "charge": -0.88, "hydrogen_bonds_accepted": 1}, {"atoms": "Sn6–O12", "group": "OH", "length_ang": 2.009, "bond_order": 0.64, "charge": -0.95, "hydrogen_bonds_accepted": 0}, {"atoms": "Sn6–O14", "group": "OH₂", "length_ang": 2.15, "bond_order": 0.38, "charge": -0.74, "hydrogen_bonds_accepted": 0}]}], "barrier": {"at_25_C_kJ_per_mol": {"ωB97M-V": 80.5, "PBE0-D3(BJ)": 78.1, "r²SCAN-D4": 79.1, "LC-ωPBE-D3(BJ)": 83.8, "ωB97M-V in C-PCM": 82.3}, "range_over_the_methods_kJ_per_mol": 5.7, "that_range_as_percent_of_ωB97M-V's_barrier": 7, "by_ωB97M-V_it_runs": "from intermediate 1 to saddle 2", "its_parts_by_ωB97M-V_kJ_per_mol": {"energy_in_a_vacuum": 123.8, "the_continuum": -39.6, "zero_point_energy": -4.9, "thermal_enthalpy": -1.3, "minus_T_times_entropy": 2.5}, "the_same_rise_by_the_structures'_B3LYP-D4_kJ_per_mol": 80.9}, "rates": [{"celsius": 25, "barrier_by_ωB97M-V_kJ_per_mol": 80.5, "log10_of_the_rate_per_second_with_1_mol_per_L_of_etchant_with_its_parts_together": {"ωB97M-V": -1.3, "PBE0-D3(BJ)": -0.9, "r²SCAN-D4": -1.1, "LC-ωPBE-D3(BJ)": -1.9, "ωB97M-V in C-PCM": -1.6}}, {"celsius": 80, "barrier_by_ωB97M-V_kJ_per_mol": 81.2, "log10_of_the_rate_per_second_with_1_mol_per_L_of_etchant_with_its_parts_together": {"ωB97M-V": 0.9, "PBE0-D3(BJ)": 1.2, "r²SCAN-D4": 1.1, "LC-ωPBE-D3(BJ)": 0.4, "ωB97M-V in C-PCM": 0.6}}], "net_reaction": {"about": "That bond's reaction with the neutral reagent, between separate molecules in the continuum with no explicit water, each at 1 mol/L but for water, which is pure. Against eight measured equilibria, ωB97M-V's net reactions are 28 kJ/mol (109%) too favourable for the four in which HF replaces a borate's OH, and 6 (47%) off on average for the rest. Against the NBS tables (Wagman et al., J. Phys. Chem. Ref. Data 11, Suppl. 2, 1982), ωB97M-V in SMD hydrates a lone HF 14 kJ/mol (43%) too weakly, and a water 4 kJ/mol (16%) too strongly, which by itself makes the side with HF too high.", "smiles": "F + [OH][Sn]([OH])([OH])[NH][Sn]([OH])([OH])[OH] >> [NH2][Sn]([OH])([OH])[OH] + [OH][Sn]([OH])([OH])[F]", "free_energy_at_25_C_kJ_per_mol": {"ωB97M-V": -43.2, "PBE0-D3(BJ)": -40.6, "r²SCAN-D4": -49.4, "LC-ωPBE-D3(BJ)": -41.1, "CCSD(T)": -36.0, "ωB97M-V in C-PCM": -39.3}, "energy_without_thermal_terms_by_ωB97M-V_kJ_per_mol": -28.4}, "starts_in_the_search": 11191, "series": ["M(OH)₃–NHM(OH)₃, in which what changes is the element M", "Sn(OH)₃–NHSn(OH)₃ with each etchant"], "structures_ang": {"the separate cluster": ["O -0.736 1.825 3.026", "Sn -0.102 0.301 1.920", "O 1.157 -0.426 3.277", "O -1.590 -0.978 1.607", "N 0.667 0.799 0.124", "Sn 0.310 -0.106 -1.629", "O 0.042 1.099 -3.189", "O -1.360 -1.119 -1.200", "O 1.758 -1.321 -2.240", "H -1.366 2.384 2.542", "H 1.671 -1.172 2.925", "H -1.646 -1.169 0.642", "H 1.508 1.380 0.156", "H -0.626 1.781 -3.000", "H -1.480 -1.911 -1.749", "H 1.793 -1.369 -3.211"], "the reactants' complex": ["O -0.599 2.080 -3.349", "Sn 0.061 1.477 -1.552", "O -1.514 -0.037 -1.615", "O -1.381 2.598 -0.403", "N 0.801 0.816 0.363", "Sn 0.474 -1.155 1.221", "O 1.489 -1.907 -0.392", "O 1.961 -1.023 2.565", "O 0.087 -3.144 2.204", "F -2.050 1.630 1.720", "O -0.774 -0.205 2.746", "O -1.322 -1.577 0.345", "O 1.255 -0.209 -2.345", "O 1.562 2.822 -1.576", "H 0.867 -3.581 2.588", "H -1.499 -0.569 -2.429", "H -2.173 2.858 -0.903", "H 1.821 0.904 0.278", "H -1.512 -0.706 -0.817", "H 2.767 -1.441 2.220", "H -0.371 -3.809 1.660", "H -1.333 0.586 2.355", "H -1.407 1.617 -3.622", "H 0.540 1.519 1.063", "H -0.282 0.136 3.512", "H 1.526 3.371 -2.375", "H -2.069 -1.511 0.960", "H 1.402 -0.943 -1.646", "H 2.131 0.043 -2.685", "H 1.241 -2.819 -0.611", "H -1.701 2.177 0.518"], "saddle 1": ["O -1.641 -2.688 -0.576", "Sn -1.400 -0.689 -0.567", "O -1.252 1.294 -0.996", "O -2.539 -0.207 1.046", "N 0.488 -0.762 0.594", "Sn 1.914 0.790 0.527", "O 2.726 1.141 2.301", "O -0.187 -1.019 -2.348", "O 2.589 1.946 -0.925", "F 2.146 -0.585 -1.815", "O 3.480 -0.760 0.299", "O 0.317 2.214 0.851", "O -3.114 -0.642 -2.030", "O -1.260 1.432 2.766", "H -2.308 -2.960 0.075", "H -0.937 1.453 -1.900", "H -2.915 -0.995 1.469", "H 0.204 -0.840 1.580", "H -0.804 0.899 3.435", "H 0.834 -0.861 -2.177", "H 2.690 1.359 -1.699", "H 3.315 -0.998 -0.652", "H -1.763 0.780 2.204", "H 0.955 -1.648 0.369", "H 4.402 -0.457 0.378", "H -0.235 1.981 1.674", "H -0.332 2.059 0.086", "H -3.737 -1.388 -1.966", "H -3.653 0.169 -2.019", "H 2.298 1.893 2.742", "H -0.282 -1.911 -2.724"], "intermediate 1": ["O 2.519 -0.577 -0.663", "Sn 1.027 1.005 -1.040", "O -0.021 -0.379 -2.142", "O 2.182 1.701 -2.531", "N 0.382 0.393 0.930", "Sn -0.431 -1.557 1.435", "O -1.388 -3.256 1.916", "O -1.132 -1.986 -0.577", "O 1.412 -2.276 0.909", "F 0.007 -1.143 3.355", "O -2.750 1.365 -0.147", "O -2.316 -0.442 1.651", "O 2.453 2.281 0.187", "O -0.408 2.447 -0.961", "H 2.907 -0.962 -1.467", "H -0.665 0.056 -2.725", "H 2.022 1.185 -3.338", "H 2.150 -1.348 -0.093", "H -1.347 -3.406 2.873", "H -2.099 -1.957 -0.670", "H 1.401 -3.213 0.660", "H -3.316 2.078 0.187", "H -0.730 -1.346 -1.296", "H 1.194 0.491 1.550", "H -0.281 1.108 1.250", "H -2.517 0.271 0.943", "H -3.098 -1.018 1.712", "H 3.169 2.679 -0.339", "H 2.034 3.017 0.668", "H -1.917 1.810 -0.465", "H -0.443 2.976 -1.774"], "saddle 2": ["O -1.064 -0.155 2.565", "Sn -0.062 1.188 1.139", "O 1.487 -0.292 1.061", "O 0.927 2.157 2.566", "N -1.384 0.545 -0.273", "Sn 0.286 -1.190 -2.362", "O 1.092 -2.410 -3.721", "O -0.850 -2.189 -1.034", "O -1.418 2.968 1.536", "F -1.336 -0.762 -3.504", "O -0.497 -2.534 1.688", "O 0.846 0.758 -2.579", "O 1.015 2.172 -0.468", "O 1.913 -1.408 -1.098", "H -0.915 -1.129 2.299", "H 1.388 -1.005 1.716", "H 1.772 1.713 2.748", "H -0.774 -0.060 3.489", "H 0.527 -2.478 -4.508", "H 1.932 2.437 -0.279", "H -2.374 2.837 1.412", "H -0.534 -2.493 0.698", "H -1.462 -1.491 -0.726", "H -1.535 1.284 -0.965", "H -1.070 -3.274 1.940", "H 0.254 1.218 -3.197", "H -2.290 0.378 0.175", "H 1.009 1.626 -1.348", "H -1.305 3.411 2.396", "H 1.691 -0.770 0.122", "H 2.729 -1.053 -1.486"], "the products' complex": ["O -0.433 -2.119 2.845", "Sn 0.908 -1.393 1.514", "O 2.519 -1.213 2.726", "O 0.179 0.607 1.947", "N 1.588 -3.416 0.916", "Sn -0.801 1.861 -1.719", "O -2.377 3.397 -1.261", "O -0.021 2.316 0.100", "O 1.845 -0.625 -0.136", "F 0.256 3.374 -2.524", "O -1.893 0.418 -0.763", "O -1.721 1.479 -3.465", "O -0.725 -1.653 0.093", "O 0.843 0.532 -2.111", "H 0.009 -2.316 3.687", "H 2.417 -0.468 3.338", "H 0.107 1.295 1.173", "H 1.066 -3.766 0.106", "H -1.418 2.087 -4.157", "H 2.581 -3.412 0.659", "H 2.682 -0.197 0.102", "H 1.246 0.036 -1.278", "H 0.677 -0.132 -2.802", "H 1.468 -4.095 1.674", "H -2.649 0.130 -1.299", "H -1.427 -2.229 0.439", "H -0.664 0.621 2.430", "H -2.574 3.508 -0.313", "H -1.196 -0.794 -0.261", "H -3.233 3.258 -1.703", "H 0.742 2.911 0.043"]}, "run_times": ["search by a learned potential (OrbMol-v2) plus a model of solvation (31 atoms): 1,037 s on 32 vCPUs (AMD EPYC).", "convergence of saddles, with the descents to their ends, by B3LYP-D4 in C-PCM water, in PySCF, 5 runs (31 atoms): 506 to 1,125 s each on 16 vCPUs (AMD EPYC).", "relaxation of the lowest candidates by B3LYP-D4 in C-PCM water, in PySCF, 5 runs (31 atoms): 476 to 695 s each on 16 vCPUs (AMD EPYC).", "search by a learned potential (OrbMol-v2) plus a model of solvation, 5 runs (15 to 31 atoms): 225 to 1,133 s each on 16 vCPUs (AMD EPYC, Intel Xeon).", "vibrations by B3LYP-D4 in C-PCM water, in PySCF, 6 runs (31 atoms): 938 to 2,813 s each on 32 vCPUs (AMD EPYC).", "def2-TZVPD single points in PySCF, in four functionals in SMD water, and in ωB97M-V also in C-PCM and a vacuum, 10 runs (31 atoms): 1,043 to 1,767 s each on 8 vCPUs (AMD EPYC, Intel Xeon).", "relaxation of the lowest candidates by B3LYP-D4 in C-PCM water, in PySCF (16 atoms): 393 s on 8 vCPUs (AMD EPYC).", "vibrations by B3LYP-D4 in C-PCM water, in PySCF (16 atoms): 296 s on 16 vCPUs (AMD EPYC).", "relaxation of the lowest candidates by B3LYP-D4 in C-PCM water, in PySCF, 8 runs (2 to 15 atoms): 12 to 165 s each on 4 vCPUs (AMD EPYC, Intel Xeon).", "vibrations by B3LYP-D4 in C-PCM water, in PySCF, 4 runs (2 to 15 atoms): 7 to 311 s each on 4 vCPUs (AMD EPYC).", "search by a learned potential (OrbMol-v2) plus a model of solvation, 3 runs (2 to 10 atoms): 11 to 267 s each on 4 vCPUs (AMD EPYC).", "def2-TZVPD single points in PySCF, in four functionals in SMD water, and in ωB97M-V also in C-PCM and a vacuum, 5 runs (2 to 16 atoms): 11 to 459 s each on 4 vCPUs (AMD EPYC, Intel Xeon)."]}